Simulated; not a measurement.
{"formula": "Cu2CdSiTe2Se2", "space_group": "Fmm2", "property": "surface energy and band edges", "of": {"face": "(0 1 0)", "termination": "half a plane of Cu, with Te at 0.16 Å beneath it as cut"}, "method": {"name": "r²SCAN+rVV10 on a slab, with HSE06 for the band edges that are marked so", "program": "dft", "known_error": "In our tests on ten faces, ionisation energies were on average 0.4 eV off in HSE06 and 0.8 in r²SCAN, and up to 1.1 and 1.7 too low (MgO), and seven faces' affinities 0.3 and 0.4 eV off on average, and up to 0.9 and 1.2; the surface energy is untested."}, "notes": ["The cut leaves half of one plane on each side, and a face that ends in a whole plane can have very different values.", "The cut breaks 4.3 Cd–Te (2.79 Å), 4.3 Cu–Se (2.42 Å) and 4.3 Cu–Te (2.55 Å) bonds per nm², for the two new faces together.", "The slab is bare and stoichiometric. A learned potential (PET-OMat) chose its cut and starting positions, from which r²SCAN+rVV10 relaxed it, with its middle held. A reconstruction may have been missed.", "The values leave out spin–orbit coupling.", "The remaining notes are on the crystal's structure and ground state.", "r²SCAN+rVV10 puts Cu's and Ag's filled d levels too high, so such a compound's gap is typically 0.6 to 1.1 eV too narrow, and can close."], "caution": "Some of these results are doubtful; see the notes after them.", "values": {"surface_energy_J_per_m2": 0.67, "ionisation_energy_eV": 5.1, "electron_affinity_eV": 4.52, "ionisation_energy_hse06_eV": 5.54, "electron_affinity_hse06_eV": 4.36, "gap_at_face_eV": 0.58, "tensile_surface_stress_averaged_over_directions_N_per_m": 0.3, "outer_atoms_move_out_from_slab_middle_A": {"Cu": -0.86}}, "structure": {"cell": {"a": 8.347, "b": 8.419, "c": 11.27}, "sites": [["Cu", "8b", 0.25, 0.25, 0], ["Cd", "4a", 0, 0, 0.2271], ["Si", "4a", 0, 0, 0.7296], ["Te", "8c", 0, 0.2308, 0.8715], ["Se", "8d", 0.2215, 0, 0.6047]], "relaxed_in": "r²SCAN+rVV10", "starting_structure": "a calculated one from the Open Quantum Materials Database", "slab": {"atoms": 40, "thickness_A": 21.0, "surface_cell": {"a": 7.01, "b": 7.01, "gamma": 106.9}}}, "ground_state": {"method": "r²SCAN+rVV10", "program": "dft", "energy_above_hull_meV_per_atom": 32, "magnetic_order": "none"}, "notes_on_the_results": {"notes": ["Relaxing moves Cu atoms by up to 1.1 Å, so the values are of a face that has rearranged, and may no longer end as it was cut.", "Another cut of this face, which the learned potential puts about as low or lower, wasn't calculated to the end or failed a check."]}, "run_times": {"this_property": ["The learned potential PET-OMat, first guess at the structure, which DFT may not use (8 atoms): 11 s on 4 vCPUs (AMD EPYC).", "The learned potential PET-OMat, screening and relaxations of candidate slabs, 4 runs (at most 128 atoms): from 43 s (1 face) to 5.2 min (13 faces) on 16 vCPUs (AMD EPYC), summing to 9.0 min.", "r²SCAN+rVV10 single point, 19 runs: from 23 s (8 atoms, 1,024 k-points) to 9.8 min (96 atoms, 25 k-points, cell with vacuum) on 16 vCPUs (Intel Xeon), summing to 46 min.", "r²SCAN+rVV10 single point, 6 runs: from 22 s (8 atoms, 128 k-points) to 1.7 min (16 atoms, 84 k-points) on 4 vCPUs, summing to 5.3 min.", "r²SCAN+rVV10 relaxation in a fixed cell, 6 runs (cell with vacuum): from 68 s (24 atoms, 16 k-points, 6 steps) to 6.0 min (64 atoms, 12 k-points, 6 steps) on 16 vCPUs (Intel Xeon), summing to 17 min.", "r²SCAN+rVV10 single point with band energies, 3 runs (cell with vacuum): from 84 s (40 atoms, 16 k-points, bands at 20 k-points) to 3.2 min (48 atoms, 15 k-points, bands at 22 k-points) on 16 vCPUs (Intel Xeon), summing to 7.7 min.", "r²SCAN+rVV10 single point with band energies, 2 runs (8 atoms, bands at 1 k-point): 15 s (75 k-points) and 20 s (5×5×5 k-mesh) on 4 vCPUs (Intel Xeon).", "HSE06 single point with band energies (8 atoms, 75 k-points, bands at 1 k-point): 29 s on 16 vCPUs (Intel Xeon).", "HSE06 single point, 3 runs (cell with vacuum): from 2.5 min (24 atoms, 9 k-points) to 6.4 min (48 atoms, 6 k-points) on 16 vCPUs (Intel Xeon), summing to 12 min.", "Together these used 25 vCPU-hours.", "These runs were for 6 cuts of its faces together."]}}